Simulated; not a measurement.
{"formula": "Ni2P", "space_group": "Fm-3m", "property": "orbital make-up of the electronic states", "method": {"name": "r²SCAN, with Löwdin's projections of the states", "program": "our DFT code", "known_error": "In our tests on 61 crystals, our DFT code and VASP agreed within 0.05 eV on a centre and 1 point on a share nine times in ten, but another choice of orbitals often changes a share by 10 to 60% of itself, and typically moves a centre by 0.1 eV, or by 0.3 for an early metal's d and 0.7 for a metal's p."}, "notes": ["Our DFT code projects the states on free atoms' orbitals, made orthogonal by Löwdin's method, and our own script averages over energy, so counts and shares are approximate.", "A shell's centre is the mean energy of the middle 80% of its filled states, over all its element's atoms, and its marks are the means around their 10% and 90% points. Its count includes its share of the bonds, so a formally empty shell has one too.", "Energies are from the Fermi level, and states are counted down to −12 eV, or −17 for P 3p. A shell may have gaps between its marks, so its centre is a mean and needn't be a level. Weight in a distant band can pull a mark far out, and the centre too.", "Densities of states are of both spins, and are converged to about 5%, except beside narrow peaks and in dips. Those at the Fermi level are averaged over about 0.1 eV, so beside a steep edge they take in its tail.", "The rest of the states lies in shells that aren't named, such as most elements' outer s, or in no orbital, as between the atoms. Most metals' empty p shells aren't projected on, so their neighbours' counts and shares take in part of that weight."], "values": {"filled_shells": {"Ni 3d": {"electrons_per_atom": 8.8, "centre_eV": -2.55, "lower_mark_eV": -4.7, "upper_mark_eV": -1.1}, "P 3p": {"electrons_per_atom": 3.9, "centre_eV": -5.74, "lower_mark_eV": -7.4, "upper_mark_eV": -2.4}}, "states_at_the_fermi_level_per_eV_per_atom": 0.76, "mean_states_per_eV_per_atom_in_ranges_from_the_fermi_level": {"−1.5 to 0 eV": 0.62, "−0.3 to 0 eV": 0.97, "0 to 0.3 eV": 0.66, "0 to 1.5 eV": 0.49}, "shares_at_the_fermi_level_percent": {"Ni 3d": 70, "P 3p": 21, "the rest": 9}, "states_at_the_fermi_level_per_eV_per_atom_of_its_element": {"Ni 3d": 0.81, "P 3p": 0.47}}, "structure": {"cell": {"a": 5.202}, "sites": [["Ni", "8c", 0.25, 0.25, 0.25], ["P", "4a", 0, 0, 0]], "relaxed_in": "r²SCAN", "starting_structure": "a calculated one from the Alexandria database"}, "ground_state": {"method": "r²SCAN", "program": "our DFT code", "energy_above_hull_meV_per_atom": 0, "magnetic_order": "none"}, "notes_on_the_results": {"notes": ["Within 1.5 eV of the Fermi level the density of states, per eV and atom and averaged over about 0.1 eV, is highest (1.60) at the lower end of that range. Within 1.5 eV of the Fermi level it is lowest (0.25) at −0.70 eV."]}, "run_times": {"this_property": ["Our DFT code, r²SCAN single point with density of states (3 atoms, 12×12×12 k-mesh, 22×22×22 k-mesh for the density of states): 7 s on 4 vCPUs (AMD EPYC)."]}}